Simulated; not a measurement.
{"formula": "La6As3P2Te", "space_group": "C2/m", "property": "relaxed structure and formation energy", "method": {"name": "r²SCAN+rVV10", "program": "dft"}, "notes": ["A learned potential took the relaxation's first steps, and DFT finished it. No distortion of lower symmetry was looked for, except any that an order of spins or orbitals brings, so the crystal may be unstable against one.", "The values with spin–orbit coupling rest on a further run, with no atom moved. All the others leave it out.", "The hull is built from a list of measured and predicted phases of these elements, in the same method. Most of those were relaxed by a learned potential and then loosely by DFT, which in a few left the potential's cell as it was.", "The states at the Fermi level are averaged over about 0.1 eV.", "A label such as La1 counts that element's sites, in the structure's order.", "The formation energy is relative to double hcp La, grey As, black P (measured enthalpies usually start from red P or else from white P, which lies higher) and trigonal Te.", "Our list of phases has no other structure of this formula, so none was compared."], "structure": {"cell": {"a": 19.017, "b": 4.362, "c": 8.764, "beta": 103.14}, "sites": [["La", "4i", 0.1688, 0, 0.0803], ["La", "4i", 0.1733, 0, 0.5922], ["La", "4i", 0.4974, 0, 0.2324], ["As", "2a", 0, 0, 0], ["As", "4i", 0.336, 0, 0.667], ["P", "4i", 0.3329, 0, 0.1663], ["Te", "2c", 0, 0, 0.5]], "relaxed_in": "r²SCAN+rVV10", "before_relaxation": {"source": "a calculated one from the Alexandria database", "space_group": "C2/m", "cell": {"a": 19.041, "b": 4.37, "c": 8.785, "beta": 103.06}, "sites": [["La", "4i", 0.169, 0, 0.0798], ["La", "4i", 0.1733, 0, 0.5929], ["La", "4i", 0.497, 0, 0.2326], ["As", "2a", 0, 0, 0], ["As", "4i", 0.3361, 0, 0.6671], ["P", "4i", 0.3327, 0, 0.1661], ["Te", "2c", 0, 0, 0.5]]}}, "values": {"formation_energy_eV_per_atom": -1.855, "energy_above_hull_meV_per_atom": 12, "cohesive_energy_eV_per_atom": 5.53, "band_gap_eV": 0.0, "states_at_fermi_level_per_eV_per_atom": 0.21, "unenhanced_sommerfeld_coefficient_mJ_per_K2_per_mol_of_atoms": 0.48, "density_g_per_cm3": 5.85, "volume_Å3_per_atom": 29.5, "magnetic_order": "none", "formation_energy_with_spin_orbit_eV_per_atom": -1.856, "band_gap_with_spin_orbit_eV": 0.0, "states_at_fermi_level_with_spin_orbit_per_eV_per_atom": 0.21, "dimensions_of_bonding": 3, "is_polar": false, "nearest_neighbours_Å": {"La–As": 2.99, "La–P": 3.04, "La–Te": 3.19}, "neighbours": {"La1": "3 P (1 at 3.04 and 2 at 3.07 Å) and 3 As (2 at 3.12 and 1 at 3.13 Å) [LaP₃As₃ octahedron]", "La2": "3 As (1 at 3.01 and 2 at 3.13 Å), 2 P at 3.06 Å and 1 Te at 3.21 Å [LaAs₃P₂Te octahedron, angles 86 to 93°]", "La3": "3 As (2 at 2.99 and 1 at 3.09 Å), 1 P at 3.05 Å and 2 Te at 3.19 Å [LaAs₃PTe₂ octahedron, angles 86 to 94°]", "As1": "6 La (4 at 2.99 and 2 at 3.13 Å)", "As2": "6 La at 3.01 to 3.13 Å", "P": "6 La at 3.04 to 3.07 Å", "Te": "6 La (4 at 3.19 and 2 at 3.21 Å)"}, "lowest_mixture_of_other_formulas": [{"formula": "LaAs", "space_group": "Fm-3m", "share_of_atoms": 0.5, "formation_energy_eV_per_atom": -1.834, "structure_is_from": "the Materials Project"}, {"formula": "La3P2Te", "space_group": "P-3m1", "share_of_atoms": 0.5, "formation_energy_eV_per_atom": -1.9, "structure_is_from": "OQMD"}], "energy_above_that_mixture_meV_per_atom": 12}, "notes_on_the_results": {"notes": ["Through its 3 As and 3 P, La1 shares edges with 12 La, and corners with 6 La (La–P/As–La 175 to 180°). Through its 3 As, 2 P and 1 Te, La2 shares edges with 12 La, and corners with 6 La (La–As/P/Te–La 175 to 180°). Through its 3 As, 1 P and 2 Te, La3 shares edges with 12 La, and corners with 6 La (La–As/P/Te–La 176 to 180°).", "No lower state came from starting with parallel spins."], "on_the_method": {"known_error": "On compounds with a large volume per atom in our tests, it missed measured formation enthalpies by 0.06 eV per atom and volumes by 1.7% on average. Its competing phases and elements may have used any of our builds. Put on one zero, their energies agreed within 0.13 meV per atom in nine of ten, but about one magnetic run in fifty ended in another state."}}, "run_times": {"relaxation_and_ground_state": ["The learned potential PET-MAD, first guess at the structure, which DFT may not use (12 atoms): 16 s on 4 vCPUs (AMD EPYC).", "r²SCAN+rVV10 single point (12 atoms, 36 k-points, spin-polarised): 28 s on 4 vCPUs (AMD EPYC).", "r²SCAN+rVV10 single point, 4 runs (12 atoms): from 11 s (96 k-points, light settings) to 19 s (288 k-points) on 16 vCPUs (AMD EPYC), summing to 55 s.", "r²SCAN+rVV10 relaxation (12 atoms, 120 k-points, 5 steps): 20 s on 16 vCPUs (AMD EPYC).", "r²SCAN+rVV10 single point with band energies (12 atoms, 144 k-points, bands at 204 k-points): 26 s on 16 vCPUs (AMD EPYC).", "r²SCAN+rVV10 single point with density of states (12 atoms, 64 k-points, 512-point k-mesh for the density of states): 20 s on 16 vCPUs (AMD EPYC).", "r²SCAN+rVV10+SOC single point with density of states (12 atoms, 64 k-points, 512-point k-mesh for the density of states): 71 s on 16 vCPUs (AMD EPYC).", "Together these used 54 vCPU-minutes."]}}